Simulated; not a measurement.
{"step": "CH2CHC(O)CHCCHC* → CHCHC(O)CHCCHC* + H*", "face": "Ru(0001)", "about": "Part of a network of reactions for the thermal atomic layer deposition of Ru on itself. The slab was cut from the crystal at rev-vdW-DF2's lattice (a = 2.711, c = 4.276 Å), and is 6.4 Å thick, with its lowest 50% of atoms held. In rev-vdW-DF2's tests of this slab with Cl, CO and an adatom, a finer k-mesh than the energies' moved an energy of adsorption by up to 0.01 eV (0.5%), a wider cell (where the site was the same) by 0.01 eV (0.6%), and more held layers by 0.07 eV (3.3%), where the percentages are of those energies' mean size.", "method": "Plane-wave PAW DFT in our DFT code. rev-vdW-DF2 made the structures and vibrations, from starts that learned potentials proposed, and r²SCAN+rVV10, optB88-vdW and RPBE are single points on those structures. optB88-vdW is close kin to rev-vdW-DF2, so their agreement shows little, and RPBE has no dispersion, so it binds large fragments too weakly. A star marks what is adsorbed. Each fragment is alone in its cell on a clean face, where a film that grows is crowded and rough. Energies are electronic, with no zero-point energy unless they say so. The slab is Ru64, with its lowest 32 atoms held, in a cell of 1.02 nm² by 22.5 Å, with a dipole correction. Its k-mesh is 2×2 shifted for structures and 3×3 shifted for energies, which are extrapolated from a Gaussian smearing of 0.2 eV. Each energy had a search for lower electronic states. rev-vdW-DF2's also tested for a magnet, and the other methods have spin only where it found one. Wavenumbers are with the slab held still, so by the reduced mass the stretch of a bond to one of its atoms is too low, by up to about half where that atom is much the lighter. Reactants and products are each at their lowest found, and apart, from runs that aren't among those timed here. Atoms count as bonded within 1.22 times the sum of their covalent radii plus 0.1 Å, and hollows of different stacking aren't told apart.", "search": "The learned potential PET-MAD began 18 scans and 40 guesses with the bonds half made, and refined the lowest, which it also tried at 24 other places. Another learned potential climbed from 32 copies of the lowest tops. DFT tried 1 of the lowest paths, and a lower one may exist. Moves between sites and conformers are taken to be faster than the step. One calculator jumped between all these structures, which is the likely cause of any warning on its trajectory's energy.", "known_errors": ["Against 15 barriers of small molecules on Ru, Rh, Ir and NiAl, derived from measurements (three are those of functionals that match molecular beams, one of them RPBE), the mean absolute error was 0.41 eV (46% of the mean size) in rev-vdW-DF2, 0.50 (55%) in r²SCAN+rVV10, 0.35 (39%) in optB88-vdW and 0.16 (18%) in RPBE. On average rev-vdW-DF2 put the 7 from the gas 0.56 eV (77%) too low, the 5 splittings on the surface 0.29 eV (31%) too low and the 3 recombinations 0.28 eV (22%) too high. In rev-vdW-DF2, 29 differences between them of over 0.2 eV (0.87 on average) were 58% off, and 86% had the right sign. So rev-vdW-DF2 missed our pass mark (0.2 eV and 25%, with differences under 50% off and 85% right in sign). RPBE met it. Trends between faces are barely tested. No measured case had a halogen, a precursor or a large ligand, or was on Mo or a silicide.", "A random 162 steps were searched again on PET-MAD alone, about three times as hard and from another seed. In rev-vdW-DF2 its top was over 0.1 eV lower (about 14% of a typical barrier) in 24, and that much higher in 11. Only 10 of the lower ones were converged saddles that lead to the products, and those were at most 0.5 eV lower.", "As a test of the program alone, VASP made r²SCAN+rVV10 single points on the same structures for 1099 steps of smaller fragments without spin. Its barriers differed from our DFT code's by a mean 0.004 eV (0.6% of their mean size), and by at most 0.03."], "outcome": "The top is a saddle that was converged on DFT's forces, with a negative curvature along its mode. DFT relaxations from its two sides gave the structures before and after it. Those could stop at 0.05 eV/Å, so either may be a shelf and no true minimum.", "top_above_the_reactants_eV": {"rev-vdW-DF2": 0.38, "r²SCAN+rVV10": 0.39, "optB88-vdW": 0.45, "RPBE": 0.46, "range": "0.08 eV, 19% of their mean size (0.07 eV without RPBE)"}, "reaction_energy_eV": {"rev-vdW-DF2": -0.26, "r²SCAN+rVV10": -0.3, "optB88-vdW": -0.16, "RPBE": -0.18, "range": "0.14 eV, 62% of their mean size (0.14 eV without RPBE)", "signs": "agree"}, "rates": {"about": "By transition-state theory, at kT/h over the highest in free energy of the top and the two sides, with no tunnelling, diffusion or count of equivalent paths. Where two fragments meet, a constant is per site, and is to be multiplied by both coverages. The adsorbate's atoms vibrate harmonically on a rigid slab, with imaginary modes and those under 50 cm⁻¹ raised to that, which understates the entropy of what is loosely bound.", "°C": [200, 300, 400], "forward": {"rev-vdW-DF2_zero_point_change_to_the_top_eV": -0.14, "rev-vdW-DF2_prefactor_over_the_top_at_300_°C_per_s": "6.6e+12", "log10_rate_constant_per_s": {"rev-vdW-DF2": [10.2, 10.7, 11.1], "r²SCAN+rVV10": [10.1, 10.6, 11.0], "optB88-vdW": [9.5, 10.1, 10.6], "RPBE": [9.4, 10.1, 10.5], "range": [0.8, 0.6, 0.6], "range_without_RPBE": [0.7, 0.6, 0.5]}}, "backward": {"rev-vdW-DF2_zero_point_change_to_the_top_eV": 0.01, "rev-vdW-DF2_prefactor_over_the_top_at_300_°C_per_s": "1.3e+13", "log10_rate_constant_per_s": {"rev-vdW-DF2": [6.1, 7.4, 8.3], "r²SCAN+rVV10": [5.6, 7.0, 7.9], "optB88-vdW": [6.4, 7.7, 8.5], "RPBE": [6.2, 7.5, 8.4], "range": [0.8, 0.7, 0.6], "range_without_RPBE": [0.8, 0.7, 0.6]}}}, "in_rev-vdW-DF2": {"apart": {"CH2CHC(O)CHCCHC*": "C to 3 Ru (×2); C to 1 Ru (×4); O to 1 Ru; C to 2 Ru", "CHCHC(O)CHCCHC*": "C to 3 Ru (×3); C to 1 Ru (×4); O to 1 Ru; H to 1 Ru", "H*": "H to 3 Ru"}, "along_the_path": {"before": {"eV_against_the_top_on_the_structures_mesh": -0.4, "parting_C11–H13_Å": 1.13, "bonded": "C to 3 Ru (×2); C to 1 Ru (×4); O to 1 Ru; C to 2 Ru"}, "top": {"eV_against_the_top_on_the_structures_mesh": 0.0, "parting_C11–H13_Å": 1.6, "bonded": "C to 3 Ru (×2); C to 1 Ru (×4); O to 1 Ru; C to 2 Ru; H to 1 Ru"}, "after": {"eV_against_the_top_on_the_structures_mesh": -0.56, "parting_C11–H13_Å": 2.96, "bonded": "C to 3 Ru (×3); C to 1 Ru (×4); O to 1 Ru; H to 3 Ru"}}, "at_the_top": {"bonds_to_the_slab_Å": {"C1–Ru(s)": [2.0, 2.03, 2.08], "C2–Ru(s)": [2.19], "C4–Ru(s)": [2.11, 2.3, 2.5], "C5–Ru(s)": [2.17], "C7–Ru(s)": [2.43], "O8–Ru(s)": [2.05], "C9–Ru(s)": [2.19], "C11–Ru(s)": [2.09, 2.17], "H13–Ru(s)": [1.67]}, "own_bonds_Å": {"C1–C2": 1.45, "C2–C4": 1.45, "C4–C5": 1.47, "C5–C7": 1.45, "C7–O8": 1.33, "C7–C9": 1.48, "C9–C11": 1.44}, "bader_charge_e": -1.63, "bader_charges_e": {"C1": -0.51, "C2": -0.08, "C4": -0.25, "C5": -0.12, "C7": 0.61, "O8": -1.03, "C9": -0.11, "C11": -0.3}, "work_function_eV": {"clean": 5.3, "with_it": 4.74}, "d_band_centre_of_the_bonded_atoms_when_clean_eV": -1.46, "largest_move_of_a_slab_atom_Å": 0.14, "wavenumbers_cm-1": "826i 156 180 249 299 331 345 396 422 434 444 462 486 504 520 542 563 608 671 781 798 826 855 895 1016 1068 1103 1126 1160 1167 1243 1263 1322 1341 1802 2816 2991 3004 3031", "structure_Å": "C1 0.00 0.00 1.28; C2 0.88 -0.81 2.08; H3 1.48 -0.37 2.89; C4 1.11 -2.19 1.68; C5 2.35 -2.84 2.11; H6 3.09 -2.25 2.67; C7 2.57 -4.27 2.05; O8 1.56 -5.13 2.05; C9 3.92 -4.89 2.17; H10 3.96 -5.75 2.84; C11 5.16 -4.37 1.66; H12 6.06 -4.76 2.18; H13 5.40 -2.78 1.77; Ru(s) -1.40 -0.75 0.07; Ru(s) 1.47 -0.68 -0.02; Ru(s) 0.06 1.66 0.10; Ru(s) 0.02 -3.03 0.07; Ru(s) 2.76 -3.01 -0.02; Ru(s) 1.39 -5.40 0.03; Ru(s) 4.14 -5.43 0.06; Ru(s) 5.47 -2.99 0.11"}}, "run_times": ["a search for a fragment's poses with the learned potential PET-MAD (77 atoms): 201 s on 16 vCPUs (AMD EPYC).", "a search for a step's saddles with the learned potential PET-MAD (77 atoms): 452 s on 16 vCPUs (AMD EPYC).", "rev-vdW-DF2 search for a saddle and its ends in our DFT code, with the learned potential PET-MAD choosing the steps (77 atoms): 275 s on 16 vCPUs (AMD EPYC).", "rev-vdW-DF2 relaxation of a slab in our DFT code (64 atoms): 29 s on 16 vCPUs (AMD EPYC).", "rev-vdW-DF2 single point on a slab in our DFT code, with a search for lower electronic states, 3 runs (64 to 77 atoms): 16 to 310 s each on 16 vCPUs (AMD EPYC).", "r²SCAN+rVV10 single point on a slab in our DFT code, with a search for lower electronic states, 2 runs (64 to 77 atoms): 130 to 206 s each on 16 vCPUs (AMD EPYC).", "optB88-vdW single point on a slab in our DFT code, with a search for lower electronic states, 2 runs (64 to 77 atoms): 32 to 43 s each on 16 vCPUs (AMD EPYC).", "RPBE single point on a slab in our DFT code, with a search for lower electronic states, 2 runs (64 to 77 atoms): 24 to 33 s each on 16 vCPUs (AMD EPYC).", "searches for saddles and their ends with a learned potential, and not DFT (77 atoms): 10 s on one shared H100.", "rev-vdW-DF2 force constants of an adsorbate by finite differences in our DFT code, 3 runs (77 atoms): 262 to 354 s each on 16 vCPUs (AMD EPYC)."]}